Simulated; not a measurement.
{"formula": "Cr3Ni2Rh3", "space_group": "Immm", "property": "Bader charges", "method": {"name": "r²SCAN, with Bader's analysis of the density", "program": "our DFT code", "known_error": "In our tests on over 100 crystals, our DFT code's and VASP's mean charges of an element differed by 0.01 e in the median, and by about 0.3 e at most, in perchlorates, where our DFT code's match a calculation with all the electrons."}, "notes": ["A Bader charge is not an oxidation state: in a salt it's usually smaller, and in an alloy it also counts how the atoms share the space.", "Our own script averages the atoms' charges, and gives any maximum of the density on a bond between two like atoms of a non-metal or metalloid to those atoms.", "Electrons between the atoms, as in an electride, count as an atom's unless the density has a maximum there.", "The remaining notes are on the crystal's structure and ground state.", "r²SCAN puts the magnetic metals Cr, Fe and Co too low in energy beside many of their compounds, so one that has been made can seem unstable, most of all where that element is among its competing phases.", "r²SCAN can give a metal moments that are too large, or that the real one lacks, and can choose the wrong order.", "r²SCAN's large moments on Cr made several metals' volumes over 5% too large in our tests."], "structure": {"cell": {"a": 3.638, "b": 3.739, "c": 14.981}, "sites": [["Cr", "2a", 0, 0, 0], ["Cr", "4j", 0.5, 0, 0.3705], ["Ni", "4i", 0, 0, 0.2514], ["Rh", "2c", 0.5, 0.5, 0], ["Rh", "4j", 0.5, 0, 0.1295]], "relaxed_in": "r²SCAN", "starting_structure": "a calculated one from the Alexandria database"}, "values": {"mean_charges_e": {"Cr": 0.85, "Ni": -0.19, "Rh": -0.72}, "mean_basin_volumes_Å3": {"Cr": 10.1, "Ni": 11.8, "Rh": 16.1}}, "ground_state": {"method": "r²SCAN", "program": "our DFT code", "energy_above_hull_meV_per_atom": 44, "magnetic_order": "antiferromagnetic"}, "run_times": {"this_property": ["Our DFT code, r²SCAN single point with Bader charges (16 atoms, 462 k-points, spin-polarised): 77 s on 16 vCPUs (AMD EPYC)."]}}